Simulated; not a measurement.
{"formula": "Na2GdF6", "space_group": "P321", "property": "electric field gradients and quadrupole couplings", "method": {"name": "r²SCAN", "program": "dft", "known_error": "In our tests on 74 crystals, none a known magnet or with a U, 83 quadrupole couplings lay typically 10% from the measured ones, but small ones can be far off, and in four salts with nearly degenerate d orbitals Fe's Mössbauer splittings were mostly 1.6 to 3 times too large."}, "notes": ["The gradients are for atoms at rest. Vzz is the tensor's principal value of largest size. A coupling is the size of eQVzz/h, for the isotope's tabulated quadrupole moment Q (Stone, IAEA, INDC(NDS)-0833, 2021). A site's number counts its element's sites in the structure's order.", "Spin–orbit coupling is left out, which can move the gradients at and beside Gd. In our tests it moved some heavy elements' by next to nothing, and Bi's in Bi₂Se₃ by over half.", "The gradient at Gd is less sure than the known error says: in our tests on three metals, Gd's was 0.4 to 1.6 times the measured one.", "The gradients are those of the magnetic state, whose order, uneven filling of the orbitals or slight distortion can give a site a gradient or an asymmetry that the structure's symmetry forbids. Where it makes a site's atoms differ, the largest is given. An NQR line leaves out the hyperfine field of that order, which would split it.", "The remaining notes are on the crystal's structure and ground state.", "r²SCAN can choose the wrong magnetic order, or give one to a crystal that really has none."], "caution": "The crystal's structure or ground state is in some doubt; see the notes after the results.", "structure": {"cell": {"a": 6.003, "c": 7.226}, "sites": [["Na", "2d", "1/3", "2/3", 0.449], ["Na", "2d", "1/3", "2/3", 0.9773], ["Gd", "2c", 0, 0, 0.254], ["F", "3e", 0.7502, 0, 0], ["F", "3f", 0.7435, 0, 0.5], ["F", "6g", 0.0151, 0.3873, 0.2336]], "relaxed_in": "r²SCAN", "starting_structure": "a guess, made by putting other elements into another crystal's structure, and relaxing or resizing it with learned potentials"}, "values": {"sites": {"Na1": {"Vzz_1e21_V_per_m2": 0.9, "asymmetry": 0.0, "Vzz_axis": "along c", "isotope": "23Na", "quadrupole_coupling_size_MHz": 2.27, "highest_NQR_line_MHz": 1.14}, "Na2": {"Vzz_1e21_V_per_m2": 0.78, "asymmetry": 0.0, "Vzz_axis": "along c", "isotope": "23Na", "quadrupole_coupling_size_MHz": 1.95, "highest_NQR_line_MHz": 0.977}, "Gd": {"Vzz_1e21_V_per_m2": -2.39, "asymmetry": 0.0, "isotope": "155Gd", "quadrupole_coupling_size_MHz": 73.3, "highest_NQR_line_MHz": 36.7}, "F1": {"Vzz_1e21_V_per_m2": 7.51, "asymmetry": 0.0}, "F2": {"Vzz_1e21_V_per_m2": -2.68, "asymmetry": 0.32}, "F3": {"Vzz_1e21_V_per_m2": 9.02, "asymmetry": 0.25}}}, "ground_state": {"method": "r²SCAN", "program": "dft", "energy_above_hull_meV_per_atom": 73, "magnetic_order": "antiferromagnetic"}, "notes_on_the_results": {"notes": ["The remaining notes are on the crystal's structure and ground state.", "The crystal's relaxation began in space group P321 with 9 atoms in the primitive cell, and didn't keep that symmetry.", "The pattern of the opposed spins is in doubt, since the order that was lowest in rougher runs seems to lack a change of structure by which the ground state gained.", "Against the structure on which the magnetic orders were first compared, the lowest one's relaxation shifts atoms by up to 0.14 Å.", "In r²SCAN, a gap as narrow as this crystal's is often half the real one, or less."]}, "run_times": {"this_property": ["r²SCAN single point with electric field gradients, 2 runs (36 atoms, spin-polarised): 2.0 min (144 k-points) and 6.9 min (243 k-points) on 16 vCPUs (Intel Xeon)."]}}